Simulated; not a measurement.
{"material": "amorphous Ge₅₀Sn₁₀Te₂₃S₁₇", "family": "infrared chalcogenide glasses", "design": {"base": "Ge", "second": "Te", "second_percent": 23, "third": "Sn", "third_percent": 10, "fourth": "S", "fourth_percent": 17}, "nominal_atomic_percent": {"Ge": 50.0, "S": 17.0, "Sn": 10.0, "Te": 23.0}, "method": "A learned potential (a NEP) cooled 6 melts of about 100 atoms (starting temperature 1200 K) at 0.7 K/ps, under 0.3 GPa, and another, PET-MAD, annealed them. r²SCAN+rVV10 then relaxed each glass's atoms and volume at 0 K. The melts were cooled under a load, which was chosen to bring six trial glasses near their measured densities. So fast a quench leaves more disorder than a real glass has, and the composition may really crystallise or unmix. The cells were relaxed in r²SCAN+rVV10 at one k-point, without spin, first by VASP and then more tightly by our DFT code, which moved a cell's atoms by up to 0.19 Å. The density, the neighbours, the spectrum and HSE06's levels are our DFT code's, of the cells as it left them. The moduli, the formation energy and any dielectric constant are VASP's, of the cells as VASP had left them. A cell counts as relaxed if no force is over 0.15 eV/Å. A learned potential proposes how the ions follow a strain or a field, and directions in which it slides are pinned. That can leave one cell's modulus a fifth too high. The moduli are Voigt's averages, an upper bound. Neighbours are counted within 0.4 Å of the sum of their covalent radii but not across four-membered rings, and their means are over the atoms. The mean bond length averages each kind of bond's median. The formation energy is from the elements' crystals and molecules, whose runs had their own cutoff and k-meshes, with no correction. The electrons' responses are plain r²SCAN's. The spectrum is our DFT code's, of independent electrons on a 2×2×2 mesh, with the empty bands raised by HSE06's shift. Tauc's line is fitted where α is 100,000 to 400,000 per cm. The index is at 1550 nm, from that spectrum alone. The index leaves out the defects' absorption, below the Tauc gap or under 0.25 eV in r²SCAN. A nearly gapless cell's index can be a fifth from the others'. In plain r²SCAN the mean gap of the cells is 0.39 eV at Γ, but 0.08 eV on the spectrum's mesh, so a gap at Γ can overstate a cell's band gap.", "check_against_measurements": {"summary": "Against measurements on chalcogenide films and glasses, this method's mean error, and its root-mean-square error in a change, were: density 3% low and 4% (32 cases, and 1 with no value); Young's modulus 14% low and 20% (32 cases); index 7% high and 11% (18 cases); dielectric constant κ 4% high and 24% (8 cases, and 2 with no value); Tauc gap 22% low and 29% (27 cases). Over amorphous materials of all sorts, they were 1% high and 2% for 50 bond lengths, and 1% high and 13% for 53 coordination numbers. Between like materials the Tauc gap did no better than predicting no change. There were too few cases to judge dielectric constant κ. No formation energy or thermal conductivity was compared. The check didn't have our DFT code's relaxation, spectra and levels, so the errors with those are untested.", "properties": {"density": {"bar": "met", "least_change_taken_as_resolved": "10%"}, "Young's modulus": {"bar": "missed, with an error in a change of 20%, against a bar of 13% and 44% for predicting no change", "least_change_taken_as_resolved": "22%"}, "refractive index": {"bar": "missed, with an error in a change of 11%, against a bar of 3.5% and 22% for predicting no change", "least_change_taken_as_resolved": "13%"}, "mean bond length": {"bar": "missed, with an error in a change of 2.7% among films, against a bar of 2% and 22% for predicting no change", "least_change_taken_as_resolved": "4%"}, "mean coordination number": {"bar": "missed, with an error in a change of 13% (15% among films), against a bar of 10% and 69% for predicting no change", "least_change_taken_as_resolved": "17%"}}, "failed": {"Tauc gap, between like materials": "an error in a change of 29%, against a bar of 9% and 24% for predicting no change"}}, "density_g_per_cm3": {"mean": 5.181, "standard_error": 0.024, "cells": 6}, "youngs_modulus_gpa": null, "refractive_index": null, "tauc_gap_ev": {"mean": 0.439, "standard_error": 0.035, "cells": 6}, "mean_coordination": {"mean": 3.22, "standard_error": 0.017, "cells": 6}, "mean_bond_length_angstrom": {"mean": 2.589, "standard_error": 0.002, "cells": 6}, "formation_energy_ev_per_atom": {"mean": -0.027, "standard_error": 0.003, "cells": 6}, "reuss_lower_bound_on_youngs_modulus_gpa": null, "neighbours": {"Ge": {"Ge": {"number": 2.053, "median_distance_angstrom": 2.509}, "S": {"number": 0.647, "median_distance_angstrom": 2.334}, "Sn": {"number": 0.12, "median_distance_angstrom": 2.815}, "Te": {"number": 0.943, "median_distance_angstrom": 2.692}}, "S": {"Ge": {"number": 1.902, "median_distance_angstrom": 2.334}, "Sn": {"number": 0.686, "median_distance_angstrom": 2.672}}, "Sn": {"Ge": {"number": 0.6, "median_distance_angstrom": 2.815}, "S": {"number": 1.167, "median_distance_angstrom": 2.672}, "Sn": {"number": 0.033, "median_distance_angstrom": 2.978}, "Te": {"number": 1.233, "median_distance_angstrom": 3.006}}, "Te": {"Ge": {"number": 2.051, "median_distance_angstrom": 2.692}, "Sn": {"number": 0.536, "median_distance_angstrom": 3.006}}}, "spectrum": {"note": "Near and below the gap it includes the defect states that so fast a quench leaves. There one cell's transition can dominate, and so coarse a mesh can exaggerate it. Points that those lowest transitions dominate are left out.", "photon_energy_ev": [0.9, 1.4, 1.9, 2.4, 2.9, 3.4], "epsilon_2": [7.694, 11.108, 13.692, 15.5, 16.691, 16.588]}, "each_cells_hse06_gap_between_levels_at_gamma_ev": [0.582, 0.461, 0.756, 0.532, 0.639, 0.462], "hse06_shift_of_the_spectrum_ev": 0.252, "each_cells_refractive_index": [null, 4.537, null, 4.949, 4.538, 4.397], "notes_on_the_results": {"why_null": "Values of refractive_index and each_cells_refractive_index that aren't known to be sound are left out. Values of youngs_modulus_gpa and reuss_lower_bound_on_youngs_modulus_gpa that aren't known to be sound are left out.", "remarks": ["Cell 1 gave no response to a field. As VASP had left it, its gap in r²SCAN is under 0.25 eV on the spectrum's finer mesh, which is too narrow for a finite field, and its response is left out.", "Cell 2 gave no response to a field. As VASP had left it, its gap in r²SCAN is under 0.25 eV, which is too narrow for a finite field.", "Cell 3 gave no response to a field. As VASP had left it, its gap in r²SCAN is under 0.25 eV on the spectrum's finer mesh, which is too narrow for a finite field, and its response is left out.", "Cell 4 gave no response to a field. As VASP had left it, its ε∞ was very uneven or far too large, as a level in the gap can make it, and is left out.", "HSE06's highest filled and lowest empty levels at Γ may be a defect's.", "HSE06's shift is how much further apart it puts the six levels on each side of the gap, on average, than r²SCAN does.", "Tauc's line is fitted to the cells' mean r²SCAN spectrum of independent electrons, raised by HSE06's shift, where α is 100,000 to 400,000 cm⁻¹.", "The cells that have a spectrum have a mean density of 5.181 g/cm³."]}, "run_times": ["melt and quench on a learned NEP in LAMMPS, and an anneal on PET-MAD-S 1.6, 6 runs (100 atoms): 841 to 1,203 s each on 4 vCPUs (AMD EPYC, Intel Xeon).", "r²SCAN+rVV10 relaxation in our DFT code, 6 runs (100 atoms): 65 to 121 s each on 8 vCPUs (AMD EPYC).", "r²SCAN optical spectrum and HSE06 levels in our DFT code, 6 runs (100 atoms): 90 to 162 s each on 16 vCPUs (AMD EPYC)."]}